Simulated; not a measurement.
{"formula": "Rb2KCu2Cl7", "space_group": "I4/mmm", "property": "orbital make-up of the electronic states", "method": {"name": "r²SCAN+U+rVV10 (U = 3 eV on Cu), with Löwdin's projections of the states", "program": "our DFT code", "known_error": "In our tests on eleven compounds of Cr to Ni, VASP's U, which acts on other orbitals than our DFT code's, gave the d states 1 to 9 points more of the valence edge, in one made the lowest empty state another band's, and moved the d states' centre up by up to 0.4 eV and the anion's p down by up to 0.6 in the five where those were compared, while another choice of orbitals often changes a share by 10 to 60% of itself."}, "notes": ["Our DFT code projects the states on free atoms' orbitals, made orthogonal by Löwdin's method, and our own script averages over energy, so counts and shares are approximate.", "A shell's centre is the mean energy of the middle 80% of its filled states, over all its element's atoms, and its marks are the means around their 10% and 90% points. Its count includes its share of the bonds, so a formally empty shell has one too.", "Energies are from the Fermi level, and states are counted down to −12 eV, or −17 for Rb 4p, K 3p and Cl 3p. A shell may have gaps between its marks, so its centre is a mean and needn't be a level. Weight in a distant band can pull a mark far out, and the centre too.", "The U lowers the filled states of the shell that it acts on and raises the empty ones, so these figures depend on its size.", "Densities of states are of both spins, and are converged to about 5%, except beside narrow peaks and in dips. Those at the Fermi level are averaged over about 0.1 eV, so beside a steep edge they take in its tail.", "The empty d shells of Rb and K aren't projected on, though those of Ca, Sr and Ba are. So the other atoms' figures take in part of that weight, and can read up to about a fifth higher than they would beside one of those three.", "The rest of the states lies in shells that aren't named, such as most elements' outer s, or in no orbital, as between the atoms. Most metals' empty p shells aren't projected on, so their neighbours' counts and shares take in part of that weight.", "These states are calculated without spin–orbit coupling, which would split Rb 4p.", "The remaining notes are on the crystal's structure and ground state.", "r²SCAN+U+rVV10 can choose the wrong magnetic order, or give one to a crystal that really has none."], "caution": "The crystal's structure or ground state is in some doubt; see the notes after the results.", "values": {"filled_shells": {"Rb 4p": {"electrons_per_atom": 6.0, "centre_eV": -9.49, "lower_mark_eV": -9.5, "upper_mark_eV": -9.4}, "K 3p": {"electrons_per_atom": 6.0, "centre_eV": -12.1, "lower_mark_eV": -12.1, "upper_mark_eV": -12.1}, "Cu 3d": {"electrons_per_atom": 9.4, "centre_eV": -3.52, "lower_mark_eV": -4.8, "upper_mark_eV": -1.6}, "Cl 3p": {"electrons_per_atom": 5.6, "centre_eV": -2.28, "lower_mark_eV": -4.5, "upper_mark_eV": -1.0}}, "states_at_the_fermi_level_per_eV_per_atom": 0.15, "mean_states_per_eV_per_atom_in_ranges_from_the_fermi_level": {"−1.5 to 0 eV": 0.71, "−0.3 to 0 eV": 0.16, "0 to 0.3 eV": 0.14, "0 to 1.5 eV": 0.11}, "shares_at_the_fermi_level_percent": {"Cl 3p": 53, "Cu 3d": 43, "the rest": 4}, "states_at_the_fermi_level_per_eV_per_atom_of_its_element": {"Cu 3d": 0.38, "Cl 3p": 0.13}}, "structure": {"cell": {"a": 4.902, "c": 24.744}, "sites": [["Rb", "4e", 0, 0, 0.1792], ["K", "2a", 0, 0, 0], ["Cu", "4e", 0, 0, 0.4049], ["Cl", "2b", 0, 0, 0.5], ["Cl", "4e", 0, 0, 0.311], ["Cl", "8g", 0, 0.5, 0.0908]], "relaxed_in": "r²SCAN+U+rVV10 (U = 3 eV on Cu)", "starting_structure": "a calculated one from the Alexandria database"}, "ground_state": {"method": "r²SCAN+U+rVV10", "program": "our DFT code", "energy_above_hull_meV_per_atom": 37, "magnetic_order": "antiferromagnetic"}, "notes_on_the_results": {"notes": ["Within 1.5 eV of the Fermi level the density of states, per eV and atom and averaged over about 0.1 eV, is highest (1.95) at −1.45 eV. It stays above half of that from −2.43 to −1.18 eV, which reaches beyond those 1.5 eV. Within 1.5 eV of the Fermi level it is lowest (0.000) at the upper end of that range.", "The remaining notes are on the crystal's structure and ground state.", "The electrons with a U may settle in several states, and this is the lowest that a search found in this cell.", "The crystal comes out as a metal with its U, which suits insulators: a U favours moments, and an order of charges or orbitals that would open a gap can be missed."]}, "run_times": {"this_property": ["Our DFT code, r²SCAN+U+rVV10 single point with density of states (12 atoms, 8×8×8 k-mesh, 14×14×14 k-mesh for the density of states, spin-polarised): 5.6 min on 16 vCPUs (Intel Xeon)."]}}